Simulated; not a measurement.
{"material": "amorphous SiO₂/largely crystalline HfO₂ with an oxide layer of 50% Ge and 50% Sr, at 3.6×10¹⁴ cations/cm²", "family": "thinner and thicker dipole layers between amorphous silica and largely crystalline hafnia", "design": {"dopant": "Sr", "codopant": "Ge", "share": 50, "cations": 4}, "added_cations_1e14_per_cm2": {"Ge": 1.81, "Sr": 1.81}, "method": "Learned potentials made this structure. NEP89 quenched the two films, and PET-MAD relaxed them, and then, with every mass set to 25 u, melted the middle of the stack at 5000 K, held it at 3200 K for 4.5 ps, cooled it to 1400 K in 9 ps and then to 100 K, and relaxed it. r²SCAN at 500 eV (PAW, Γ point, dipole correction) then relaxed it for up to 12 steps, towards 0.12 eV/Å. Atoms tagged 0 stayed where the potentials put them, and those tagged 2 moved as one body. The undoped stacks' and crystalline oxides' values were calculated beforehand in the DFT code, with the same PAW files. A threshold shift is the vacuum step of a blank, which is the same stack with a layer of HfO₂, less this stack's. The blank's layer has as many cations as this one. What HSE06 adds to the blank is taken from a blank with eight. No cell was tested for whether bonds still join the silica to the hafnia.", "check_against_measurements": "At this dose the method failed its check. With La, Al and Y, mean shifts from the blank were 0.165 V off, where predicting no shift gives 0.166, though the three came out in the measured order. From the stack with no layer, which wasn't the check's zero, they were 0.05 V off. The measured values were interpolated or scaled from other doses, and the other elements and quantities are unchecked at this one. No measured shift was compared for Ge. Measured with Sr alone, in other stacks: the most negative of five caps of unknown dose (Kirsch et al., Applied Physics Letters, 2008), whose shifts were 0.25 to 0.6 V in size (Sivasubramani et al., VLSI Symposium 2007).", "limits": "There is no silicon channel, gate metal or fixed charge, and the layer was put at the interface by hand. The potentials have no explicit long-range electrostatics. PET-MAD's energies favour large dipoles more than r²SCAN's do, so it probably exaggerates differences between layers. The slab's free faces can set its gap. The melt's height is fixed by an assumed volume for each oxide, which the added thickness mostly repeats.", "note": "This is one small glass. Its step scatters from glass to glass by 0.6 to 1.2 V, depending on the layer, so only the mean of many is a prediction. A state's shares are as the DFT code divides it among the atoms, and another division would give other shares.", "zero_of_the_shifts": "The blank only adds HfO₂ to HfO₂, which should shift nothing, yet its vacuum step lies 0.21 ± 0.05 V from that of the stack with no layer, for an unknown cause. So the zero of these shifts is unsure by about that much, and those from the blank were mostly more negative than the measured ones.", "threshold_shift_of_all_cells_V": {"mean": -0.44, "standard_error": 0.072, "cells": 128, "mean_from_the_stack_with_no_layer": -0.226}, "r2SCAN": {"vacuum_step_hafnia_less_silica_eV": -1.417, "slab_gap_eV": 3.88, "highest_filled_state_shares": {"Si": 0.03, "O": 0.93, "Hf": 0.02, "Sr": 0.02, "Ge": 0.0}, "lowest_empty_state_shares": {"Si": 0.0, "O": 0.39, "Hf": 0.61, "Sr": 0.0, "Ge": 0.0}, "threshold_shift_V": -0.184, "largest_force_left_eV_per_angstrom": 0.105, "dopants": {"Ge": {"effective_coordination_number": 3.95, "oxygen_bond_angstrom": 1.762, "share_of_its_oxygens_on_Si": 0.29, "share_of_its_oxygens_on_Hf": 0.57}, "Sr": {"effective_coordination_number": 5.29, "oxygen_bond_angstrom": 2.548, "share_of_its_oxygens_on_Si": 0.55, "share_of_its_oxygens_on_Hf": 0.64}}, "Si_O_Si_bridges": 45, "oxygens_on_one_Si": 6, "O_O_bonds": 0}, "structure_from_the_learned_potentials": {"cell_angstrom": [10.5, 10.5, 28.0], "elements": "Si Si O O Si O O Si O Si Si Si O O O O Si Si O O O O Si O O O O O Si O Si O O O O O Si O Si O Si O O O O O O O O O Si O Si Si Si Si O Si O O O O O Si Si O O O O O O Si O O O O O O Hf O O O O O Hf O O Hf O Hf O O Hf O O O Hf Hf O Hf Hf O O Hf O O O O Hf Hf O Hf Hf Hf O O O O Hf O O O O O O O Hf O Hf Hf O O Hf O O O O Hf Hf Hf O Hf O O Sr O O Ge O Sr O Ge O O", "tags": "1001111011100101110100101010010110101001110001111110100011100001001110101122122121122222211111211212222112122221212111122211111121222121212111221111111111", "positions_angstrom": [[7.235, 4.42, 13.188], [10.06, 7.42, 6.391], [2.42, 7.739, 7.529], [3.65, 8.032, 9.828], [1.288, 9.907, 14.051], [0.72, 3.417, 9.612], [6.221, 5.706, 10.098], [6.4, 3.985, 6.937], [6.908, 8.192, 12.341], [2.745, 1.393, 12.061], [8.208, 2.399, 11.48], [7.18, 6.887, 6.084], [9.618, 8.591, 7.443], [4.357, 1.708, 12.214], [2.889, 2.609, 8.453], [0.666, 9.489, 10.15], [0.579, 3.352, 11.231], [7.527, 4.861, 9.612], [6.654, 5.325, 5.994], [0.221, 4.89, 11.655], [2.307, 5.9, 5.734], [6.117, 7.909, 5.354], [5.058, 5.118, 11.078], [0.992, 3.598, 6.927], [4.224, 4.119, 10.105], [8.722, 7.001, 5.525], [9.855, 7.45, 11.528], [6.251, 1.048, 8.501], [8.091, 9.01, 7.807], [5.773, 4.599, 12.449], [3.432, 8.661, 8.379], [2.379, 0.872, 10.566], [4.815, 4.404, 15.579], [0.709, 1.144, 8.375], [7.625, 3.544, 10.524], [4.889, 4.062, 7.507], [9.472, 5.891, 11.381], [2.571, 5.163, 8.208], [4.986, 8.916, 5.979], [1.87, 7.762, 11.758], [1.584, 0.137, 9.378], [0.158, 9.457, 12.89], [0.806, 8.001, 5.487], [0.138, 6.085, 7.152], [6.625, 2.439, 6.356], [0.822, 0.616, 15.021], [5.64, 9.972, 10.705], [8.331, 5.499, 12.514], [2.399, 0.126, 13.045], [8.861, 5.723, 9.89], [3.415, 7.654, 11.354], [2.778, 10.134, 8.372], [0.497, 8.613, 11.541], [1.266, 2.675, 8.262], [3.678, 4.028, 8.573], [6.469, 0.862, 6.876], [3.934, 6.148, 11.646], [5.752, 9.238, 12.187], [7.642, 1.028, 10.904], [7.447, 4.266, 8.136], [7.717, 10.283, 6.82], [4.834, 8.659, 7.585], [3.55, 8.438, 5.292], [6.79, 0.176, 9.819], [1.484, 5.181, 6.982], [7.299, 7.582, 7.57], [1.83, 2.776, 12.1], [7.822, 9.531, 9.295], [9.815, 2.375, 11.541], [5.354, 0.035, 5.951], [4.256, 8.546, 12.392], [2.321, 7.546, 5.914], [7.407, 9.712, 17.116], [6.014, 1.587, 15.292], [3.62, 4.446, 22.657], [6.065, 7.941, 22.704], [7.708, 1.031, 19.005], [6.385, 6.189, 20.892], [7.502, 0.941, 21.172], [5.517, 5.849, 17.788], [3.664, 6.186, 20.696], [1.664, 8.538, 14.891], [4.872, 8.212, 18.393], [8.919, 9.688, 20.695], [7.502, 4.44, 21.178], [8.873, 7.941, 22.653], [3.619, 0.942, 22.647], [2.254, 7.938, 21.174], [6.06, 0.936, 22.697], [1.275, 4.561, 17.19], [4.904, 0.677, 18.164], [10.408, 4.519, 18.819], [9.008, 9.676, 18.503], [0.122, 6.192, 16.868], [8.867, 0.943, 22.649], [2.354, 9.788, 17.11], [1.119, 8.042, 17.115], [10.167, 6.188, 22.281], [2.401, 7.961, 19.041], [2.254, 4.44, 21.178], [4.918, 9.687, 22.276], [6.384, 2.691, 20.89], [1.139, 9.689, 20.894], [6.643, 4.483, 16.7], [2.081, 4.449, 15.268], [6.064, 4.436, 22.708], [2.68, 6.511, 16.943], [8.912, 2.694, 20.696], [4.916, 6.187, 22.284], [2.25, 0.941, 21.177], [3.663, 2.697, 20.698], [9.175, 6.166, 18.549], [7.505, 7.938, 21.178], [3.873, 2.519, 18.624], [1.134, 6.188, 20.887], [10.181, 0.917, 18.591], [7.247, 4.837, 14.723], [7.904, 6.242, 16.93], [9.207, 2.806, 18.545], [8.871, 4.446, 22.654], [3.666, 9.686, 20.692], [1.133, 2.689, 20.887], [2.482, 1.004, 19.085], [7.756, 7.897, 19.053], [2.796, 4.461, 18.827], [7.84, 4.464, 18.985], [0.98, 0.884, 16.976], [10.249, 7.953, 18.688], [10.166, 9.688, 22.283], [3.791, 6.378, 18.572], [0.815, 7.937, 22.704], [0.81, 0.941, 22.705], [4.916, 2.689, 22.283], [5.574, 3.042, 17.801], [0.814, 4.437, 22.704], [0.207, 2.833, 17.005], [3.623, 7.94, 22.646], [3.588, 9.738, 18.629], [10.164, 2.69, 22.281], [6.503, 7.754, 17.297], [7.944, 2.788, 16.926], [6.626, 1.209, 17.18], [6.39, 9.688, 20.884], [8.913, 6.191, 20.695], [8.0, 7.492, 14.209], [5.817, 10.296, 13.433], [3.511, 1.915, 14.529], [3.43, 3.367, 15.46], [7.654, 2.852, 12.951], [3.759, 6.781, 14.686], [10.273, 9.609, 16.863], [5.042, 1.29, 13.855], [2.766, 2.549, 16.956], [5.898, 7.662, 15.468]]}, "structure_after_r2SCAN": {"cell_angstrom": [10.5, 10.5, 28.0], "elements": "Si Si O O Si O O Si O Si Si Si O O O O Si Si O O O O Si O O O O O Si O Si O O O O O Si O Si O Si O O O O O O O O O Si O Si Si Si Si O Si O O O O O Si Si O O O O O O Si O O O O O O Hf O O O O O Hf O O Hf O Hf O O Hf O O O Hf Hf O Hf Hf O O Hf O O O O Hf Hf O Hf Hf Hf O O O O Hf O O O O O O O Hf O Hf Hf O O Hf O O O O Hf Hf Hf O Hf O O Sr O O Ge O Sr O Ge O O", "tags": "1001111011100101110100101010010110101001110001111110100011100001001110101122122121122222211111211212222112122221212111122211111121222121212111221111111111", "positions_angstrom": [[7.194, 4.602, 13.138], [10.06, 7.42, 6.391], [2.42, 7.739, 7.529], [3.651, 8.041, 9.819], [1.069, 10.397, 13.852], [0.644, 3.48, 9.529], [6.158, 5.766, 10.041], [6.4, 3.985, 6.937], [6.921, 8.625, 12.401], [2.683, 1.633, 11.932], [8.193, 2.513, 11.493], [7.18, 6.887, 6.084], [9.618, 8.591, 7.443], [4.276, 1.989, 12.021], [2.889, 2.609, 8.453], [0.688, 9.444, 10.016], [0.494, 3.491, 11.139], [7.492, 4.95, 9.579], [6.654, 5.325, 5.994], [0.13, 5.025, 11.54], [2.307, 5.9, 5.734], [6.117, 7.909, 5.354], [5.006, 5.191, 11.048], [0.992, 3.598, 6.927], [4.178, 4.17, 10.104], [8.722, 7.001, 5.525], [9.839, 7.582, 11.53], [6.251, 1.048, 8.501], [8.091, 9.01, 7.807], [5.737, 4.635, 12.382], [3.432, 8.661, 8.379], [2.275, 0.935, 10.537], [4.545, 5.105, 15.374], [0.709, 1.144, 8.375], [7.652, 3.672, 10.528], [4.889, 4.062, 7.507], [9.401, 6.047, 11.305], [2.571, 5.163, 8.208], [4.986, 8.916, 5.979], [1.865, 7.904, 11.813], [1.577, 0.143, 9.338], [0.116, 9.799, 12.627], [0.806, 8.001, 5.487], [0.138, 6.085, 7.152], [6.625, 2.439, 6.356], [0.491, 1.191, 14.633], [5.563, 10.158, 10.716], [8.252, 5.683, 12.422], [2.387, 0.465, 13.045], [8.781, 5.898, 9.815], [3.403, 7.746, 11.351], [2.778, 10.134, 8.372], [0.489, 8.729, 11.473], [1.266, 2.675, 8.262], [3.678, 4.028, 8.573], [6.469, 0.862, 6.876], [3.913, 6.239, 11.652], [5.654, 9.529, 12.249], [7.628, 1.139, 10.9], [7.447, 4.266, 8.136], [7.717, 10.283, 6.82], [4.834, 8.659, 7.585], [3.55, 8.438, 5.292], [6.787, 0.232, 9.839], [1.484, 5.181, 6.982], [7.299, 7.582, 7.57], [1.798, 3.006, 11.95], [7.788, 9.552, 9.298], [9.8, 2.463, 11.518], [5.354, 0.035, 5.951], [4.222, 8.683, 12.365], [2.321, 7.546, 5.914], [7.078, 10.476, 16.861], [5.831, 2.227, 15.037], [3.317, 5.271, 22.365], [5.762, 8.765, 22.412], [7.421, 1.795, 18.747], [6.082, 7.014, 20.6], [7.199, 1.766, 20.88], [5.224, 6.63, 17.598], [3.361, 7.01, 20.404], [1.341, 9.092, 14.8], [4.488, 9.024, 17.933], [8.616, 10.513, 20.403], [7.2, 5.265, 20.886], [8.57, 8.766, 22.361], [3.316, 1.766, 22.355], [1.951, 8.763, 20.882], [5.758, 1.761, 22.405], [0.992, 5.342, 16.866], [4.571, 1.463, 17.868], [10.126, 5.304, 18.497], [8.686, 10.445, 18.22], [-0.205, 6.968, 16.547], [8.564, 1.768, 22.357], [2.003, 10.618, 16.819], [0.816, 8.797, 16.865], [9.864, 7.013, 21.989], [2.088, 8.776, 18.749], [1.951, 5.265, 20.886], [4.616, 10.511, 21.984], [6.081, 3.516, 20.598], [0.836, 10.514, 20.602], [6.356, 5.216, 16.548], [1.852, 5.174, 14.934], [5.761, 5.26, 22.416], [2.33, 7.207, 16.713], [8.61, 3.519, 20.404], [4.613, 7.012, 21.992], [1.948, 1.765, 20.885], [3.36, 3.521, 20.406], [8.879, 6.952, 18.266], [7.202, 8.763, 20.886], [3.537, 3.316, 18.334], [0.832, 7.013, 20.595], [9.879, 1.693, 18.252], [7.123, 5.221, 14.605], [7.62, 7.005, 16.658], [8.946, 3.576, 18.248], [8.568, 5.271, 22.362], [3.364, 10.511, 20.4], [0.831, 3.514, 20.595], [2.176, 1.821, 18.817], [7.434, 8.681, 18.762], [2.479, 5.241, 18.537], [7.532, 5.261, 18.671], [0.603, 1.628, 16.574], [9.936, 8.728, 18.431], [9.863, 10.513, 21.991], [3.488, 7.179, 18.303], [0.512, 8.761, 22.412], [0.507, 1.765, 22.414], [4.613, 3.514, 21.991], [5.29, 3.79, 17.594], [0.511, 5.261, 22.412], [-0.093, 3.608, 16.655], [3.32, 8.764, 22.354], [3.243, 10.559, 18.331], [9.862, 3.514, 21.989], [6.19, 8.53, 16.98], [7.652, 3.512, 16.704], [6.328, 1.95, 16.96], [6.087, 10.512, 20.592], [8.61, 7.016, 20.404], [7.968, 7.662, 14.156], [5.503, 10.634, 13.452], [3.336, 2.558, 14.28], [3.181, 4.052, 15.141], [7.695, 3.048, 12.961], [3.472, 7.362, 14.521], [9.926, 10.35, 16.573], [4.84, 1.729, 13.703], [2.465, 3.313, 16.645], [5.674, 8.174, 15.182]]}, "run_times": ["melt and quench of 2 cells with the learned potential PET-MAD, 64 runs (154 atoms): 1,842 to 5,367 s each on 4 vCPUs (AMD EPYC, Intel Xeon).", "r²SCAN relaxation, 128 runs (154 atoms): 109 to 813 s each on 16 vCPUs (AMD EPYC, Intel Xeon).", "HSE06 single point, 4 runs (154 atoms): 447 to 645 s each on 16 vCPUs (AMD EPYC)."]}